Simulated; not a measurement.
{"film": "amorphous In–Ga–Zn oxide (In:Ga:Zn = 10:1:1)", "defect": "one H in an oxygen vacancy", "method": "Plane-wave PAW DFT in VASP 6.6.1, with the potentials In_d, Ga_d_GW, Zn, O and H, at 450 eV, in a periodic amorphous cell of about 72 metal atoms, made self-consistent at the one k-point (¼, ¼, ¼). Each run begins with a rough one in PBEsol, which in a charged cell gives a BRMIX warning, as it starts from neutral atoms. Every run is a single point at a structure that r²SCAN relaxed in our DFT code, in a cell that a learned potential had quenched. A defect's structure is a minimum from a search about one site. It needn't be the lowest there, nor its charge the stable one. The cell has one defect for about 100 O, and a uniform background cancels any charge. Its O are matched to the perfect film's by the least movement, which also names any vacant site, and a distance from the defect is from the nearest of that site and its H. r²SCAN and LAK are meta-GGAs, and HSE06 is a screened hybrid. A quadrupole coupling, as NMR sees it, is C_Q = eQV_zz/h, where V_zz is the largest principal value in size of the electric field gradient at the nucleus, with the atoms at rest and no spin. η is that tensor's asymmetry, from 0 to 1, and near 1 the sign of C_Q means little. Q is 2.85783 for ²H, −25.58 for ¹⁷O, 772 for ¹¹⁵In, 107 for ⁷¹Ga and 122 for ⁶⁷Zn, in mb (Pyykkö, Mol. Phys. 116, 1328, 2018), the last good to 8%. The cores are frozen, so their polarisation is left out. The atoms described are any H, any hydroxyl's O, the nearest metal to any H on metal and, where electrons are trapped, the nearby metal or pair of metals whose spheres gain most s electrons in r²SCAN. Beside an H, those must also match the metals that hold the electrons in our DFT code. If that leaves no O or no metal, the most changed one is added, which is that within 4 Å whose 1s level the defect moves most, up or down. In, Ga and Zn count as bonded to O within 2.65, 2.35 and 2.5 Å, and to H within 2.45, 2.2 and 2.25, and H to O within 1.3.", "film's_making": "The film is modelled by 7 cubic, periodic and stoichiometric cells of 177 atoms, with no surface and no hydrogen of their own. A learned potential cooled each from a melt, at 30 K/ps from 1,900 to 700 K, at no pressure. Most compositions were cooled more slowly, but those like this one then tend to crystallise. 1 more of this film's cells was dropped for beginning to crystallise. r²SCAN relaxed the cells to zero pressure, though a cube keeps a shear stress of about 1 GPa, and aged them: it put a vacancy (neutral, and +2) or a proton at each O, or a hydride beside each metal atom, relaxed, undid that and relaxed again, and kept any form that was over 0.04 eV lower with no O–O or metal–metal bond. A wider search can still find lower ones. A sputtered or ALD film isn't made so, and its structure may differ.", "known_errors": "Against PySCF's r²SCAN with all electrons in 11 small molecules, the gradients at In, Ga and Zn were on average 10 to 12% too small with the usual potentials, and 2 to 4% with semicore ones, which free the next s and p shells. With either they were about 4% too small at O, and 3% too large at H. In four cells of amorphous InGaZnO₄, semicore potentials raised In's by 10%, Ga's by 9% and Zn's by 4%. No value here is corrected for that. In five defects' cells with the usual potentials, a cutoff of 600 eV or four k-points moved an element's in r²SCAN by under 1% on average. No larger cell was tried, and no second code has repeated a film.", "lab_check": "Against seven measured couplings of Zn, Ga and O in crystalline oxides and hydroxides, r²SCAN's median miss was 20%, which misses our bar of 15%, LAK's 20% and HSE06's 18%. r²SCAN's were 20 to 26% too small at three Ga, 43% at the one Zn, and up to 17% too large at three O. With semicore potentials, which we tried afterwards, its median miss was 18%. We found none at In or H, or in a film.", "series": "Quadrupole couplings: single H atoms in oxygen vacancies in amorphous In–Ga–Zn oxide (In:Ga:Zn = 10:1:1)", "cell": {"name": "cell 2, site 141", "atoms_with_no_defect": "In60 Ga6 Zn6 O105", "side_Å": 13.31, "film's_density_g/cm³": 6.57}, "charge": "−1", "hydrogen_is": "H on metal", "metals_about_the_vacant_site_in_the_perfect_film": "In3", "atoms_within_4_Å_of_the_defect_or_described_below,_by_their_numbers_in_this_cell,_xyz_in_Å": "the vacant site: 0.71 1.35 0.03; H 176: 0.00 0.00 0.00; In 8: 1.21 1.45 -1.69; In 3: -0.49 0.50 1.70; In 15: 1.95 3.01 0.72; In 50: 1.73 -1.37 0.39; O 136: 0.62 2.27 2.25; O 115: 1.23 -0.72 2.28; O 116: 2.48 -0.29 -1.19; O 170: -0.89 1.69 -2.17; O 164: -2.19 -1.26 -1.23; O 132: 0.47 -2.86 -0.21; O 148: -2.36 1.59 0.66; In 9: -2.56 0.78 -1.35; O 123: -1.95 -0.99 2.12; O 84: 3.39 1.58 1.50; O 97: -0.48 4.38 -0.12; O 137: 1.23 3.31 -2.90; In 57: -2.86 -2.22 0.49; In 41: -1.10 3.77 -2.07; In 40: 2.66 0.56 3.16; O 112: 2.43 4.66 -0.59; O 129: 1.28 0.63 -3.70", "about_this_form": ["In r²SCAN this form's highest filled level lies over the conduction edge or within 0.3 eV of it, so in a larger cell the band may take its electrons.", "Its H is bonded as at charge +1, and metals nearby trap the two further electrons. Except in Ga-rich films with no In, such forms nearly always lie over their site's form at +1 in HSE06, even with the Fermi level at the conduction edge."], "nuclei": [{"nucleus": "²H of atom 176", "is": "an H on metal", "neighbours_(and_how_many_O_each_metal_has)": "In at 1.84 Å (5 O), In at 2.24 Å (4 O); nearest O at 2.68 and 2.77 Å", "C_Q_MHz": {"r²SCAN": 0.039, "LAK": 0.04, "HSE06": 0.04}, "η": {"r²SCAN": 0.48, "LAK": 0.5, "HSE06": 0.49}}, {"nucleus": "¹⁷O of atom 137", "is": "the most changed O within 4 Å", "neighbours_(and_how_many_O_each_metal_has)": "In at 2.12 Å (5 O), In at 2.13 Å (6 O), In at 2.22 Å (4 O), In at 2.52 Å (6 O)", "from_the_defect_Å": 3.56, "in_the_perfect_film": "In at 2.16 Å (5 O), In at 2.17 Å (6 O), In at 2.17 Å (5 O), In at 2.41 Å (6 O)", "moved_from_there_Å": 0.21, "in_the_perfect_film_in_r²SCAN": {"C_Q_MHz": -1.44, "η": 0.84}, "C_Q_MHz": {"r²SCAN": 1.86, "LAK": 1.71, "HSE06": 1.93}, "η": {"r²SCAN": 0.52, "LAK": 0.53, "HSE06": 0.65}}, {"nucleus": "¹¹⁵In of atom 3", "is": "the nearest metal to an H on metal", "neighbours": "O at 2.13, 2.15, 2.18, 2.36 and 2.41 Å; H at 1.84 Å; nearest metal In at 3.00 Å", "from_the_defect_Å": 1.84, "in_the_perfect_film": "O at 2.14, 2.15, 2.16, 2.18, 2.30 and 2.43 Å; nearest metal In at 2.99 Å", "moved_from_there_Å": 0.19, "in_the_perfect_film_in_r²SCAN": {"C_Q_MHz": 187, "η": 0.92}, "C_Q_MHz": {"r²SCAN": 152, "LAK": 153, "HSE06": 161}, "η": {"r²SCAN": 0.26, "LAK": 0.26, "HSE06": 0.28}}, {"nucleus": "¹¹⁵In of atom 15", "is": "a metal with a share of the trapped electrons", "neighbours": "O at 2.15, 2.16, 2.17 and 2.39 Å; nearest metal In at 2.96 Å", "from_the_defect_Å": 2.18, "in_the_perfect_film": "O at 2.10, 2.11, 2.18, 2.19, 2.38 and 2.59 Å; nearest metal In at 3.34 Å", "moved_from_there_Å": 0.27, "s_electrons_gained_in_r²SCAN": 0.12, "in_the_perfect_film_in_r²SCAN": {"C_Q_MHz": -244, "η": 0.3}, "C_Q_MHz": {"r²SCAN": -183, "LAK": -174, "HSE06": -186}, "η": {"r²SCAN": 0.73, "LAK": 0.92, "HSE06": 0.87}}, {"nucleus": "¹¹⁵In of atom 8", "is": "a metal with a share of the trapped electrons", "neighbours": "O at 2.17, 2.17, 2.21 and 2.22 Å; nearest metal In at 2.96 Å", "from_the_defect_Å": 1.8, "in_the_perfect_film": "O at 2.03, 2.07, 2.15, 2.16 and 2.19 Å; nearest metal In at 3.08 Å", "moved_from_there_Å": 0.45, "s_electrons_gained_in_r²SCAN": 0.09, "in_the_perfect_film_in_r²SCAN": {"C_Q_MHz": 371, "η": 0.69}, "C_Q_MHz": {"r²SCAN": 249, "LAK": 258, "HSE06": 271}, "η": {"r²SCAN": 0.65, "LAK": 0.72, "HSE06": 0.69}}], "other_atoms_within_4_Å": {"columns": "the atom (and its neighbours), its distance from the defect in Å, C_Q in MHz in the perfect film in r²SCAN, the same here in r²SCAN, LAK and HSE06, and η here in r²SCAN", "rows": ["In 50 (4 O and 1 H, was 4 O) 2.24 259 229 228 244 0.38", "O 136 (In2Ga) 2.40 2.61 3.48 3.23 3.68 0.53", "O 115 (In3) 2.68 3.71 -2.79 -2.56 -2.93 0.83", "O 116 (In3) 2.71 5.02 5.41 4.95 5.79 0.70", "O 170 (In3, was In3Zn) 2.74 1.42 3.10 2.84 3.37 0.14", "O 164 (In3) 2.81 5.18 6.04 5.55 6.32 0.26", "O 132 (In2Ga) 2.91 4.10 4.18 3.85 4.37 0.28", "O 148 (In4) 2.92 3.23 2.92 2.71 3.13 0.15", "In 9 (5 O) 3.00 -133 -93 -94 -98 0.41", "O 123 (In4) 3.04 -3.38 -2.87 -2.70 -3.01 0.84", "O 84 (In3) 3.07 4.01 3.87 3.50 4.09 0.28", "O 97 (In3, was In4) 3.25 2.78 -2.75 -2.55 -2.95 0.91", "In 57 (5 O) 3.65 -231 -223 -221 -236 0.11", "In 41 (6 O) 3.68 -182 -226 -224 -237 0.46", "In 40 (5 O) 3.77 -125 -136 -134 -146 0.69", "O 112 (In4) 3.78 -2.75 2.25 2.19 2.35 0.59", "O 129 (In3) 3.84 5.14 5.67 5.21 5.96 0.40"]}, "run_times": ["r²SCAN ground state, with core levels and field gradients, in VASP, 2 runs (177 atoms): 601 to 630 s each on 16 vCPUs (AMD EPYC, Intel Xeon).", "LAK ground state, with core levels and field gradients, in VASP (177 atoms): 1,178 s on 16 vCPUs (AMD EPYC).", "HSE06 ground state, with core levels and field gradients, in VASP (177 atoms): 3,055 s on 16 vCPUs (AMD EPYC)."]}